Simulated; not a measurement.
{"formula": "LiLa2WO6", "space_group": "P2_1/c", "property": "refractive index and optical absorption", "method": {"name": "r²SCAN+U by independent particles, moved to HSE06's gap, without excitons, local fields, phonons or spin–orbit coupling", "program": "dft", "known_error": "We have no test on magnets, and in our tests on 54 other crystals with direct gaps over 1.2 eV, it missed the refractive index measured below the gap by 3% on average."}, "notes": ["In a magnet one shift for all transitions is crude, and those within an ion's own shell, which colour many such crystals, are missing. If p, d or f levels of W form a band edge, spin–orbit coupling mixes them, which can brighten a weak or forbidden transition, though not one that parity forbids, and can shrink the spread between polarisations. r²SCAN+U misplaces the f levels of La, so the transitions from or to them are unreliable.", "Spin–orbit coupling, which is left out, may change the gap and this spectrum.", "The onsets share the error of HSE06's gap. In our one test on a magnet of a 4d or 5d metal HSE06's gap was about 2 eV wider than the measured one, and in 44 magnetic insulators of 3d metals it missed by 0.7 eV on average.", "Coordinates of k are in the reciprocal axes of the conventional cell.", "The remaining notes are on the crystal's structure and ground state.", "The gap in r²SCAN+U may be too narrow, but a U on Mo or W can also open a gap in a crystal that is really a metal.", "The magnetic orders were compared without spin–orbit coupling, which is strong on W, and can change which is lowest.", "r²SCAN+U can choose the wrong magnetic order, or give one to a crystal that really has none.", "A U can give moments to a compound with one d electron that really has none, as it does the metal SrVO₃, and VO₂, whose ions really pair."], "caution": "Some of these results are doubtful; see the notes after them.", "structure": {"cell": {"a": 5.643, "b": 5.664, "c": 9.716, "beta": 125.35}, "sites": [["Li", "2a", 0, 0, 0], ["La", "4e", 0.2403, 0.0546, 0.7485], ["W", "2d", 0.5, 0, 0.5], ["O", "4e", 0.1705, 0.1884, 0.4583], ["O", "4e", 0.255, 0.718, 0.4472], ["O", "4e", 0.3488, 0.0158, 0.2586]], "relaxed_in": "r²SCAN+U (U = 3 eV on W)", "starting_structure": "a calculated one from the Alexandria database"}, "values": {"refractive_index_at_long_wavelengths": 2.25, "electronic_permittivity": 5.05, "refractive_index_at_589_nm": 2.43, "refractive_index_at_589_nm_by_polarisation": {"along b": 2.33, "at 6° from a": 2.4, "nearly perpendicular to the ab plane": 2.54}, "birefringence_at_long_wavelengths": 0.048, "birefringence_at_589_nm": 0.205, "abbe_number": null, "onset_of_direct_absorption_at_1_per_μm_eV": 1.75, "onset_above_band_gap_eV": 0.11, "onset_of_direct_absorption_at_10_per_μm_eV": 3.22, "direct_absorption_at_589_nm_per_μm": 0.98, "efficiency_of_an_ideal_solar_cell_0.5_μm_thick_by_direct_absorption_percent": 16.7}, "ground_state": {"method": "r²SCAN+U", "program": "dft", "energy_above_hull_meV_per_atom": 26, "magnetic_order": "antiferromagnetic"}, "notes_on_the_results": {"notes": ["Every transition is moved down by 0.05 eV, which makes the least direct gap 1.74 eV, as in HSE06. The band gap in HSE06 is 1.64 eV, and without phonons nothing is absorbed between the two.", "The transition across r²SCAN+U's least direct gap, at a point near k = (0.28, 0.11, −0.5), is weak: its Kane energy 2|p|²/m is 0.01 eV, as a mean over polarisations. No transition at that point up to 3.0 eV higher has a mean Kane energy of 1 eV.", "Some polarisation reaches 1 per μm at 1.74 eV, and at 2.12 eV all of them do, a spread of 0.38 eV. The first polarisation lies along b and the last along b, 0° apart. In between, the strongest absorption falls back to 0.26 per μm, at 2.05 eV.", "Up to 9 eV, the mean ε₂, smoothed by 0.1 eV, has peaks of 0.60 at 2.2 eV, 1.6 at 3.3 eV and 5.0 at 5.9 eV.", "Light of 589 nm lies above the direct gap, so the index there is the real part of a complex one, which we haven't tested and which can change fast with the wavelength. The mean index doesn't rise from 656 nm to 486, where it is 2.38 and 2.28, so it has no Abbe number.", "Sunlight (AM1.5G) offers 24.5 mA/cm² above the band gap of 1.64 eV, of which a film 500 nm thick on a mirror, with no reflection at its front, absorbs 13.7 by direct transitions. With only the radiative loss of a perfect absorber with that gap, a film's efficiency would be 16.7%.", "HSE06 can hold up moments and open a false gap in a compound of a 4d or 5d metal that is really a metal, as many ruthenates and molybdates are.", "The remaining notes are on the crystal's structure and ground state.", "The lowest calculated mixture of competing phases rests on the fitted energy of W, with which that metal's compounds are usually off by 0.1 eV for each of its atoms, and seldom by over 0.3. Alloys and other metal-rich compounds of W are left out in r²SCAN+U, and one of them might lower the mixture."]}, "run_times": {"this_property": ["HSE06 single point with band energies, 2 runs (20 atoms, 36 k-points, spin-polarised): 97 s (bands at 8 k-points) and 2.4 min (bands at 9 k-points) on 16 vCPUs (Intel Xeon).", "PBEsol+U single point, 2 runs (20 atoms, 12 k-points, spin-polarised): 9 to 11 s each on 4 vCPUs (Intel Xeon).", "PBEsol+U search for the lowest filling of the orbitals (20 atoms, 12 k-points, spin-polarised, light settings): 85 s on 4 vCPUs (Intel Xeon).", "r²SCAN+U single point with independent-particle optics (20 atoms, 150 k-points, 75-point k-mesh for the optics, 190 bands, k·p interpolation between the k-points, spin-polarised): 2.1 min on 16 vCPUs (Intel Xeon).", "r²SCAN+U single point with independent-particle optics (20 atoms, 150 k-points, 1 k-point for the optics, 86 empty bands, spin-polarised): 73 s on 16 vCPUs (Intel Xeon).", "Together these used 2.1 vCPU-hours."]}}